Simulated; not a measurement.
{"formula": "Y3Al", "space_group": "P6_3/mmc", "property": "orbital make-up of the electronic states", "method": {"name": "r²SCAN, with Löwdin's projections of the states", "program": "our DFT code", "known_error": "In our tests on 61 crystals, our DFT code and VASP agreed within 0.05 eV on a centre and 1 point on a share nine times in ten, but another choice of orbitals often changes a share by 10 to 60% of itself, and typically moves a centre by 0.1 eV, or by 0.3 for an early metal's d and 0.7 for a metal's p."}, "notes": ["Our DFT code projects the states on free atoms' orbitals, made orthogonal by Löwdin's method, and our own script averages over energy, so counts and shares are approximate.", "A shell's centre is the mean energy of the middle 80% of its filled states, over all its element's atoms, and its marks are the means around their 10% and 90% points. Its count includes its share of the bonds, so a formally empty shell has one too.", "Energies are from the Fermi level, and states are counted down to −17 eV. A shell may have gaps between its marks, so its centre is a mean and needn't be a level. Weight in a distant band can pull a mark far out, and the centre too.", "Densities of states are of both spins, and are converged to about 5%, except beside narrow peaks and in dips. Those at the Fermi level are averaged over about 0.1 eV, so beside a steep edge they take in its tail.", "The rest of the states lies in shells that aren't named, such as most elements' outer s, or in no orbital, as between the atoms. Most metals' empty p shells aren't projected on, so their neighbours' counts and shares take in part of that weight.", "The d shell of Y is wide enough to take in part of the neighbours' states, so its weight in the filled states and at the Fermi level can be too high."], "caution": "The crystal's structure or ground state is in some doubt; see the notes after the results.", "values": {"filled_shells": {"Y 4d": {"electrons_per_atom": 2.1, "centre_eV": -1.26, "lower_mark_eV": -3.4, "upper_mark_eV": -0.2}, "Al 3p": {"electrons_per_atom": 2.5, "centre_eV": -1.69, "lower_mark_eV": -3.0, "upper_mark_eV": -0.7}}, "states_at_the_fermi_level_per_eV_per_atom": 0.92, "mean_states_per_eV_per_atom_in_ranges_from_the_fermi_level": {"−1.5 to 0 eV": 0.98, "−0.3 to 0 eV": 0.82, "0 to 0.3 eV": 1.11, "0 to 1.5 eV": 1.01}, "shares_at_the_fermi_level_percent": {"Y 4d": 82, "Al 3p": 7, "the rest": 10}, "states_at_the_fermi_level_per_eV_per_atom_of_its_element": {"Y 4d": 1.01, "Al 3p": 0.27}}, "structure": {"cell": {"a": 6.812, "c": 5.494}, "sites": [["Y", "6h", 0.8266, 0.6532, 0.25], ["Al", "2c", "1/3", "2/3", 0.25]], "relaxed_in": "r²SCAN", "starting_structure": "a calculated one from the Open Quantum Materials Database"}, "ground_state": {"method": "r²SCAN", "program": "our DFT code", "energy_above_hull_meV_per_atom": 43, "magnetic_order": "ferromagnetic", "kind_of_order_is_decided_in_this_method": false}, "notes_on_the_results": {"notes": ["Within 1.5 eV of the Fermi level the density of states, per eV and atom and averaged over about 0.1 eV, is highest (1.65) at −1.15 eV. It stays above half of that from −1.63 to −0.83 eV, which reaches beyond those 1.5 eV. Within 1.5 eV of the Fermi level it is lowest (0.64) at −0.65 eV.", "The remaining notes are on the crystal's structure and ground state.", "Another structure of this formula, one from Alexandria in space group Immm, lies 8 meV per atom below the crystal.", "The magnetic order is undecided, since the lowest states are too close to rank with confidence. DFT often gives a metal weak moments that the real one lacks, so this one's may not be real."]}, "run_times": {"this_property": ["Our DFT code, r²SCAN single point with density of states (8 atoms, 252 k-points, 1,452-point k-mesh for the density of states, spin-polarised): 27 s on 16 vCPUs (Intel Xeon)."]}}